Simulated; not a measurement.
{"formula": "LiNbO3", "space_group": "R3c", "property": "spin–orbit splittings at the band edges", "method": {"name": "r²SCAN with spin–orbit coupling", "program": "dft", "known_error": "In our tests on 11 semiconductors with no atom heavier than tellurium, r²SCAN's split-off energies were typically 5% under the measured ones (in Carrier and Wei, arXiv:cond-mat/0403409), while its gaps are usually too narrow, and its spin splittings have had only one test against measurement (Sakano et al., arXiv:1205.3005)."}, "notes": ["The bands, and so the gap, were made self-consistent with spin–orbit coupling, with no atom moved.", "Coordinates of k are in the reciprocal axes of the conventional cell.", "The remaining notes are on the crystal's structure and ground state.", "In a wide-gap oxide of Ti, V, Nb, Ta, Mo or W, the gap in r²SCAN is typically 0 to 15% below the measured edge of absorption, by our tests."], "structure": {"cell": {"a": 5.138, "c": 13.885}, "sites": [["Li", "6a", 0, 0, 0], ["Nb", "6a", 0, 0, 0.218], ["O", "18b", 0.0448, 0.3436, 0.281]], "relaxed_in": "r²SCAN", "starting_structure": "a measured one from the Crystallography Open Database"}, "values": {"r²SCAN_gap_without_the_coupling_eV": 4.0, "r²SCAN_gap_with_the_coupling_eV": 3.96, "valence_top_at": "near k = (0, 0, 0.44)", "conduction_bottom_at": "near k = (0.24, 0.38, 1)", "valence_spin_splitting_meV": 2, "conduction_spin_splitting_meV": 57}, "measured": ["Measured: band gap 4.0 eV (approximate value).", "Measured: optical gap 3.7 eV (298 K)."], "ground_state": {"method": "r²SCAN", "program": "dft", "energy_above_hull_meV_per_atom": 0, "magnetic_order": "none"}, "notes_on_the_results": {"notes": ["Without the coupling, neither edge is a threefold level that lies clear of the other bands, so no split-off energy is given.", "Spins at the valence edge: the band's two branches lie 1.9 meV apart. The edge lies 0.198 Å⁻¹ from Γ, where time reversal makes them meet, and 13 meV higher than the band there. That is more than the splitting, so the edge has been moved by something else, and no Rashba coefficient describes it.", "Spins at the conduction edge: the band's two branches lie 57 meV apart. The edge is a valley away from the k-points at which time reversal makes them meet, so it has no Rashba coefficient. Of such points the band comes nearest to the edge at Γ, 73 meV higher, near which its branches part by 2αk, with α of 0.12 eV Å along [0 0 1] and next to nothing across it."]}, "run_times": {"this_property": ["r²SCAN+SOC single point with band energies (10 atoms, 108 k-points, with a search for the band edges): 50 s on 16 vCPUs (AMD EPYC)."]}}